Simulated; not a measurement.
{"formula": "Ta3W", "space_group": "Pm-3n", "property": "electric field gradients and quadrupole couplings", "method": {"name": "r²SCAN", "program": "dft", "known_error": "In our tests on 74 crystals, 83 quadrupole couplings of various elements lay typically 10% from the measured ones, and within 25% four times in five, though small ones can be far off."}, "notes": ["The gradients are for atoms at rest. Vzz is the tensor's principal value of largest size. A coupling is the size of eQVzz/h, for the isotope's tabulated quadrupole moment Q (Stone, IAEA, INDC(NDS)-0833, 2021).", "Spin–orbit coupling is left out, which can move the gradients at and beside Ta and W. In our tests it moved some heavy elements' by next to nothing, and Bi's in Bi₂Se₃ by over half."], "caution": "The crystal's structure or ground state is in some doubt; see the notes after the results.", "values": {"sites": {"Ta": {"Vzz_1e21_V_per_m2": 23.6, "asymmetry": 0.0, "Vzz_axis": "along ⟨100⟩ (towards a neighbouring Ta)", "isotope": "181Ta", "quadrupole_coupling_size_MHz": 1807, "highest_NQR_line_MHz": 387}, "W": {"Vzz_1e21_V_per_m2": 0.0}}}, "structure": {"cell": {"a": 5.22}, "sites": [["Ta", "6c", 0.25, 0, 0.5], ["W", "2a", 0, 0, 0]], "relaxed_in": "r²SCAN", "starting_structure": "a calculated one from the Alexandria database"}, "ground_state": {"method": "r²SCAN", "program": "dft", "energy_above_hull_meV_per_atom": 82, "magnetic_order": "none"}, "notes_on_the_results": {"notes": ["Among the atoms of Ta, Vzz lies along 3 different directions.", "By Löwdin's projections, Ta's d orbitals hold 4.10 electrons, and dxy + dx²−y² − (dxz + dyz)/2 − dz² is −0.19, with z along the axis of Vzz. These counts move charge from anions to cations, so they compare only between sites with like neighbours, and to about 0.03 electron. A positive imbalance makes Vzz more positive, but uneven p orbitals, which aren't counted, often outweigh it.", "The remaining notes are on the crystal's structure and ground state.", "The crystal lies 82 meV per atom above another structure of this formula, one from Alexandria in space group Immm."]}, "run_times": {"this_property": ["r²SCAN single point with electric field gradients, 2 runs (8 atoms): 12 s (1,372 k-points) and 18 s (2,916 k-points) on 4 vCPUs (AMD EPYC).", "r²SCAN single point (8 atoms, 686 k-points): 11 s on 4 vCPUs (AMD EPYC).", "Together these used 2.7 vCPU-minutes."]}}